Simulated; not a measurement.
{"formula": "Hf3Ni3PdAs4", "space_group": "Pm", "property": "electric field gradients and quadrupole couplings", "method": {"name": "r²SCAN", "program": "our DFT code", "known_error": "In our tests on 74 crystals, 83 quadrupole couplings of various elements lay typically 10% from the measured ones, and within 25% four times in five, though small ones can be far off."}, "notes": ["The gradients are for atoms at rest. Vzz is the tensor's principal value of largest size. A coupling is the size of eQVzz/h, for the isotope's tabulated quadrupole moment Q (Stone, IAEA, INDC(NDS)-0833, 2021). A site's number counts its element's sites in the structure's order.", "Spin–orbit coupling is left out, which can move the gradients at and beside Hf. In our tests it moved some heavy elements' by next to nothing, and Bi's in Bi₂Se₃ by over half."], "caution": "Some of these results are doubtful; see the notes after them.", "structure": {"cell": {"a": 6.454, "b": 3.825, "c": 7.255, "beta": 90.97}, "sites": [["Hf", "1a", 0, 0, 0], ["Hf", "1a", 0.4913, 0, 0.8586], ["Hf", "1b", 0.5542, 0.5, 0.4787], ["Ni", "1a", 0.412, 0, 0.2266], ["Ni", "1a", 0.8747, 0, 0.6189], ["Ni", "1b", 0.6592, 0.5, 0.1121], ["Pd", "1b", 0.1731, 0.5, 0.7306], ["As", "1a", 0.2603, 0, 0.5239], ["As", "1a", 0.7894, 0, 0.3003], ["As", "1b", 0.281, 0.5, 0.0791], ["As", "1b", 0.7803, 0.5, 0.7993]], "relaxed_in": "r²SCAN", "starting_structure": "a calculated one from the Open Quantum Materials Database"}, "values": {"sites": {"Hf1": {"Vzz_1e21_V_per_m2": -10.8, "asymmetry": 0.56, "isotope": "177Hf", "quadrupole_coupling_size_MHz": 878, "highest_NQR_line_MHz": 182}, "Hf2": {"Vzz_1e21_V_per_m2": -9.41, "asymmetry": 0.1, "isotope": "177Hf", "quadrupole_coupling_size_MHz": 767, "highest_NQR_line_MHz": 164}, "Hf3": {"Vzz_1e21_V_per_m2": 13.7, "asymmetry": 0.84, "isotope": "177Hf", "quadrupole_coupling_size_MHz": 1114, "highest_NQR_line_MHz": 221}, "Ni1": {"Vzz_1e21_V_per_m2": -1.63, "asymmetry": 0.3, "isotope": "61Ni", "quadrupole_coupling_size_MHz": 6.37, "highest_NQR_line_MHz": 3.23}, "Ni2": {"Vzz_1e21_V_per_m2": 0.82, "asymmetry": 0.68, "isotope": "61Ni", "quadrupole_coupling_size_MHz": 3.22, "highest_NQR_line_MHz": 1.73}, "Ni3": {"Vzz_1e21_V_per_m2": 4.04, "asymmetry": 0.33, "isotope": "61Ni", "quadrupole_coupling_size_MHz": 15.8, "highest_NQR_line_MHz": 8.05}, "Pd": {"Vzz_1e21_V_per_m2": null}, "As1": {"Vzz_1e21_V_per_m2": -2.81, "asymmetry": 0.59, "Vzz_axis": "along b", "isotope": "75As", "quadrupole_coupling_size_MHz": 21.2, "highest_NQR_line_MHz": 11.2}, "As2": {"Vzz_1e21_V_per_m2": -14.4, "asymmetry": 0.79, "Vzz_axis": "towards a neighbouring Hf", "isotope": "75As", "quadrupole_coupling_size_MHz": 108, "highest_NQR_line_MHz": 59.5}, "As3": {"Vzz_1e21_V_per_m2": 12.3, "asymmetry": 0.05, "Vzz_axis": "towards a neighbouring Pd", "isotope": "75As", "quadrupole_coupling_size_MHz": 92.4, "highest_NQR_line_MHz": 46.2}, "As4": {"Vzz_1e21_V_per_m2": 4.89, "asymmetry": 0.2, "Vzz_axis": "at 53° to its shortest bond (to Ni)", "isotope": "75As", "quadrupole_coupling_size_MHz": 36.8, "highest_NQR_line_MHz": 18.5}}}, "ground_state": {"method": "r²SCAN", "program": "our DFT code", "energy_above_hull_meV_per_atom": 20, "magnetic_order": "none"}, "notes_on_the_results": {"notes": ["In 10²¹ V/m², Vzz comes out as +2.68 (asymmetry 0.24) at Pd. That isn't given as a value, since it's what is left of large parts that cancel, on which our codes have disagreed.", "By Löwdin's projections, As2's p orbital along the axis of Vzz holds 1.37 electrons, and the two across it 1.24 each on average; As3's p orbital along the axis of Vzz holds 1.20 electrons, and the two across it 1.32 each on average; As4's p orbital along the axis of Vzz holds 1.29 electrons, and the two across it 1.31 each on average. These counts move charge from anions to cations, so they compare only between sites with like neighbours, and to about 0.03 electron. In our tests an imbalance of under 0.2 electron followed the gradient poorly.", "The gradient at Ni1, Ni2 and Ni3 is less sure than the known error says. In our repeats of gradients over 0.3 × 10²¹ V/m² that passed our other checks, our DFT code's and VASP's sizes differed by over a quarter at 17 of 48 sites of Ni and 12 of 44 of Ir, against 4% of all others.", "At Hf1, Hf2, Hf3, Ni1, Ni2 and Ni3, a coarser mesh of k-points may change the gradient by up to a quarter, or by 0.04 × 10²¹ V/m² where it is small.", "Where the asymmetry is near 1, Vzz's sign and axis say little."]}, "run_times": {"this_property": ["Our DFT code, r²SCAN single point with electric field gradients, 2 runs (11 atoms): 49 s (500 k-points) and 56 s (1,008 k-points) on 16 vCPUs (Intel Xeon).", "Our DFT code, r²SCAN single point (11 atoms, 500 k-points): 75 s on 16 vCPUs (Intel Xeon).", "Together these used 48 vCPU-minutes."]}}